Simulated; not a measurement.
{"formula": "K2PmPuO6", "space_group": "Fm-3m", "property": "band gap", "method": {"name": "HSE06, without phonons or spin–orbit coupling", "program": "our DFT code", "known_error": "We have no test on such magnets, and in our tests on four magnetic dioxides of actinides HSE06 missed the measured gap by 0.3 eV on average."}, "notes": ["Whether the gap is direct is judged in the zone of the magnetic cell, which is twice as large as the crystal's primitive cell and folds its bands.", "Real 4f levels can lie within the gap, and absorb light below it.", "Spin–orbit coupling, which is left out, splits a partly filled f shell, and may change this gap markedly.", "The remaining notes are on the crystal's structure and ground state.", "Pm is calculated as trivalent, with its 4f electrons held in the core, so their moment and levels are left out. Its PAW file is pslibrary's, regenerated with an added f projector that was set by agreement with VASP.", "A partly filled 5f shell has several states in r²SCAN, and a calculation can end in one that is up to 0.1 eV per atom above the lowest, with another gap and another ranking of the magnetic orders.", "r²SCAN puts the filled 5f levels of plutonium too high and the empty ones too low, so the real gap may be much wider than r²SCAN's, as it was by 1.5 to 2 eV in our tests of three dioxides.", "The ground state's values with spin–orbit coupling are our DFT code's without it, plus the changes that VASP finds in r²SCAN, since our DFT code can't add it with our PAW files that hold 4f electrons in the core.", "r²SCAN can choose the wrong magnetic order, or give one to a crystal that really has none."], "caution": "The crystal's structure or ground state is in some doubt; see the notes after the results.", "values": {"band_gap_eV": 3.28, "gap_type": "indirect, but nearly direct", "least_direct_gap_eV": 3.3, "band_gap_with_spin_orbit_eV": null}, "structure": {"cell": {"a": 8.637}, "sites": [["K", "8c", 0.25, 0.25, 0.25], ["Pm", "4a", 0, 0, 0], ["Pu", "4b", 0.5, 0.5, 0.5], ["O", "24e", 0.2684, 0, 0]], "relaxed_in": "r²SCAN", "starting_structure": "a calculated one from the Alexandria database"}, "ground_state": {"method": "r²SCAN", "program": "our DFT code", "energy_above_hull_meV_per_atom": 0, "band_gap_eV": 2.18, "band_gap_with_spin_orbit_eV": 1.67, "magnetic_order_without_4f_moments": "antiferromagnetic"}, "notes_on_the_results": {"notes": ["HSE06 with spin–orbit coupling isn't set up here for magnets. The change that the coupling makes in VASP's r²SCAN would leave a gap of 2.77 eV, but what it does to this partly filled shell there needn't hold in HSE06.", "The remaining notes are on the crystal's structure and ground state.", "The ground state's moments on plutonium are the spins alone, without the orbital moments that spin–orbit coupling brings. The real moments on plutonium, and their order, may be quite different, or they may vanish.", "The ground state's band edges weren't searched for again with spin–orbit coupling, so its gap with that may be too wide."]}, "run_times": {"this_property": ["Our DFT code, HSE06 single point with band energies, 2 runs (20 atoms, 25 k-points, bands at 7 k-points, spin-polarised): 4.7 to 5.2 min each on 16 vCPUs (Intel Xeon).", "Our DFT code, PBEsol+U single point, 2 runs (20 atoms, 16 k-points, spin-polarised): 6 to 7 s each on 4 vCPUs (AMD EPYC).", "Our DFT code, PBEsol+U search for the lowest filling of the orbitals (20 atoms, 16 k-points, spin-polarised, light settings): 16 s on 4 vCPUs (AMD EPYC).", "Together these used 2.7 vCPU-hours."]}}